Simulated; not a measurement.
{"formula": "RbPbAs", "space_group": "P3m1", "property": "effective masses", "method": {"name": "r²SCAN+rVV10 without spin–orbit coupling or phonons, as the bare bands' conductivity masses, averaged over each edge's carriers at 300 K", "program": "The DFT code and BoltzTraP2 26.3.1"}, "notes": ["A carrier's mass is the harmonic mean over directions.", "The distance to the next band is the least at one k-point, among the states within 0.1 eV of the edge.", "Spin–orbit coupling on its heavy atoms can change the masses markedly.", "Coordinates of k are in the reciprocal axes of the conventional cell.", "The remaining notes are on the crystal's structure and ground state.", "The ground state's two gaps alone don't show whether spin–orbit coupling has inverted the bands.", "Without spin–orbit coupling, the gap in r²SCAN+rVV10 of a compound of Pb, Bi or Po can be far wider than the real one, as it is in PbTe and Bi₂Te₃.", "With spin–orbit coupling a gap in r²SCAN+rVV10 is usually too narrow, unless the bands are inverted, so it needn't be nearer the real one than the gap without."], "caution": "Some of these results are doubtful; see the notes after them.", "structure": {"cell": {"a": 4.303, "c": 6.491}, "sites": [["Rb", "1a", 0, 0, 0], ["Pb", "1b", "1/3", "2/3", 0.446], ["As", "1c", "2/3", "1/3", 0.653]], "relaxed_in": "r²SCAN+rVV10", "starting_structure": "a calculated one from the Alexandria database"}, "values": {"electron_mass_mₑ": 0.29, "electron_masses_by_direction_mₑ": {"in the ab plane": 0.24, "along c": 0.47}, "electron_density_of_states_mass_mₑ": 0.31, "effective_density_of_conduction_states_at_300_K_per_cm3": 4.3e+18, "conduction_bottom_at": "A", "distance_to_the_next_conduction_band_eV": 2.29, "hole_mass_mₑ": 0.46, "hole_masses_by_direction_mₑ": {"in the ab plane": 0.6, "along c": 0.32}, "hole_density_of_states_mass_mₑ": 1.6, "effective_density_of_valence_states_at_300_K_per_cm3": 4.9e+19, "valence_top_at": "near k = (0.05, 0.05, 0.5)", "distance_to_the_next_valence_band_eV": 0.54}, "ground_state": {"method": "r²SCAN+rVV10", "program": "dft", "energy_above_hull_meV_per_atom": 10, "magnetic_order": "none"}, "notes_on_the_results": {"notes": ["Spin–orbit coupling may invert these bands, which would make these masses false.", "The remaining notes are on the crystal's structure and ground state.", "The crystal lies 10 meV per atom above another structure of this formula, one from Alexandria in space group P6_3mc."], "on_the_method": {"known_error": "Spin–orbit coupling takes much of this crystal's gap, so these masses can be far off, which our tests don't cover."}}, "run_times": {"this_property": ["r²SCAN+rVV10 single point with band energies, 6 runs (3 atoms, 245 k-points): from 16 s (bands at 1 k-point) to 43 s (bands at 320 k-points) on 4 vCPUs (Intel Xeon), summing to 3.1 min.", "BoltzTraP2, band interpolation and Boltzmann transport (3 atoms, 2 bands, 480 irreducible k-points): 9 s on 4 vCPUs (AMD EPYC).", "Together these used 13 vCPU-minutes."]}}